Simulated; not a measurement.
{"formula": "BaLa2O4", "space_group": "Pnma", "property": "band gap", "method": {"name": "HSE06, without phonons or spin–orbit coupling, but for the values that name the coupling", "program": "dft"}, "notes": ["Coordinates of k are in the reciprocal axes of the conventional cell."], "caution": "The crystal's structure or ground state is in some doubt; see the notes after the results.", "structure": {"cell": {"a": 10.715, "b": 3.703, "c": 12.652}, "sites": [["Ba", "4c", 0.2508, 0.25, 0.1456], ["La", "4c", 0.0733, 0.25, 0.8851], ["La", "4c", 0.0844, 0.25, 0.3886], ["O", "4c", 0.0685, 0.25, 0.5777], ["O", "4c", 0.2853, 0.25, 0.8219], ["O", "4c", 0.3726, 0.25, 0.5163], ["O", "4c", 0.4913, 0.25, 0.2837]], "relaxed_in": "r²SCAN", "starting_structure": "a calculated one from the Materials Project"}, "values": {"band_gap_eV": 4.54, "gap_type": "indirect", "valence_top_at": "zone-boundary point k = (0, 0.5, 0.5)", "conduction_bottom_at": "Γ", "least_direct_gap_eV": 4.62, "least_direct_gap_at": "Γ", "band_gap_with_spin_orbit_eV": 4.5}, "ground_state": {"method": "r²SCAN", "program": "dft", "energy_above_hull_meV_per_atom": 0, "band_gap_eV": 3.59, "magnetic_order": "none"}, "notes_on_the_results": {"notes": ["The gap with spin–orbit coupling is HSE06's, less the 0.04 eV that the coupling takes from the gap in r²SCAN on this structure.", "The remaining notes are on the crystal's structure and ground state.", "Learned potentials relaxed some other structures of this formula and put them higher, and DFT didn't calculate them, so one may still be lower."], "on_the_method": {"known_error": "In our tests on crystals other than halides to which it gave 4 to 6 eV, HSE06 missed 14 measured band gaps by 0.4 eV on average, nearly always too narrow, and 28 edges of absorption by as much, either way."}}, "run_times": {"this_property": ["HSE06 single point with band energies (28 atoms, 12 k-points, bands at 2 k-points): 2.5 min on 16 vCPUs (AMD EPYC).", "r²SCAN+SOC single point with band energies (28 atoms, 20 k-points, with a search for the band edges): 46 min on 16 vCPUs (AMD EPYC).", "Together these used 13 vCPU-hours.", "Of these, the runs added for a study of the band edges with spin–orbit coupling used 12 vCPU-hours."]}}